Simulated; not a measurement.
{"formula": "HgCd4O5", "space_group": "C2/m", "property": "band gap", "method": {"name": "HSE06, without phonons or spin–orbit coupling, but for the values that name the coupling", "program": "dft", "known_error": "In our tests on 31 oxides and halides of Zn, Cd, Ga, In, Ge, Sn or Sb, HSE06's gap was nearly always narrower than the measured one, by 0.55 eV on average."}, "notes": ["The change that spin–orbit coupling makes to the gap is from HSE06 made self-consistent with it.", "Coordinates of k are in the reciprocal axes of the conventional cell."], "caution": "The crystal's structure or ground state is in some doubt; see the notes after the results.", "structure": {"cell": {"a": 11.124, "b": 3.349, "c": 8.218, "beta": 119.73}, "sites": [["Hg", "2a", 0, 0, 0], ["Cd", "4i", 0.2022, 0, 0.7983], ["Cd", "4i", 0.4023, 0, 0.6011], ["O", "2c", 0, 0, 0.5], ["O", "4i", 0.2018, 0, 0.3059], ["O", "4i", 0.3947, 0, 0.1059]], "relaxed_in": "r²SCAN", "starting_structure": "a calculated one from the Alexandria database"}, "values": {"band_gap_eV": 0.28, "gap_type": "indirect", "valence_top_at": "zone-boundary point k = (0, 0, 0.5)", "conduction_bottom_at": "Γ", "least_direct_gap_eV": 0.62, "least_direct_gap_at": "Γ", "band_gap_with_spin_orbit_eV": 0.25, "least_direct_gap_with_spin_orbit_eV": 0.59}, "ground_state": {"method": "r²SCAN", "program": "dft", "energy_above_hull_meV_per_atom": 47, "band_gap_eV": 0.0, "band_gap_with_spin_orbit_eV": 0.0, "magnetic_order": "none"}, "notes_on_the_results": {"notes": ["The remaining notes are on the crystal's structure and ground state.", "The ground state's bands, in r²SCAN, touch or overlap only slightly, and that functional can close a real gap.", "Spin–orbit coupling takes the ground state's density of states at the Fermi level from 0.05 to 0.03 per eV per atom."]}, "run_times": {"this_property": ["HSE06 single point with band energies, 2 runs (10 atoms, 108 k-points): 27 s (bands at 5 k-points) and 33 s (bands at 7 k-points) on 16 vCPUs (AMD EPYC).", "HSE06+SOC single point with band energies, 2 runs (10 atoms, 108 k-points): 2.9 min (bands at 5 k-points) and 3.5 min (bands at 3 k-points) on 16 vCPUs (AMD EPYC).", "Together these used 2.0 vCPU-hours."]}}